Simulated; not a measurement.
{"formula": "CsInSn2F8", "space_group": "P-1", "property": "spin–orbit splittings at the band edges", "method": {"name": "r²SCAN with spin–orbit coupling", "program": "dft", "known_error": "In our tests on 11 semiconductors with no atom heavier than tellurium, r²SCAN's split-off energies were typically 5% under the measured ones (in Carrier and Wei, arXiv:cond-mat/0403409), while its gaps are usually too narrow, and its spin splittings have had only one test against measurement (Sakano et al., arXiv:1205.3005)."}, "notes": ["The bands, and so the gap, were made self-consistent with spin–orbit coupling, with no atom moved.", "The crystal has an inversion, which with time reversal keeps every level twofold, so no band's spins are split.", "Coordinates of k are in the reciprocal axes of the conventional cell.", "The remaining notes are on the crystal's structure and ground state.", "The gap of a halide in r²SCAN is typically 25 to 35% too narrow, by our tests."], "values": {"r²SCAN_gap_without_the_coupling_eV": 3.7, "r²SCAN_gap_with_the_coupling_eV": 3.69, "valence_top_at": "near k = (0.25, −0.35, 0.04)", "conduction_bottom_at": "zone-boundary point k = (0, 0.5, 0)", "valence_spin_splitting_meV": 0, "valence_spin_splitting_coefficient_α_eV_Å": 0, "conduction_spin_splitting_meV": 0, "conduction_spin_splitting_coefficient_α_eV_Å": 0}, "structure": {"cell": {"a": 4.983, "b": 5.34, "c": 8.565, "alpha": 82.55, "beta": 87.74, "gamma": 88.52}, "sites": [["Cs", "1a", 0, 0, 0], ["In", "1b", 0, 0, 0.5], ["Sn", "2i", 0.4794, 0.4807, 0.7302], ["F", "2i", 0.1923, 0.8027, 0.334], ["F", "2i", 0.2547, 0.8606, 0.6799], ["F", "2i", 0.2689, 0.305, 0.4411], ["F", "2i", 0.2715, 0.4127, 0.1109]], "relaxed_in": "r²SCAN", "starting_structure": "a calculated one from the Alexandria database"}, "ground_state": {"method": "r²SCAN", "program": "dft", "energy_above_hull_meV_per_atom": 41, "magnetic_order": "none"}, "notes_on_the_results": {"notes": ["Without the coupling, neither edge is a threefold level that lies clear of the other bands, so no split-off energy is given."]}, "run_times": {"this_property": ["r²SCAN+SOC single point with band energies (12 atoms, 48 k-points, with a search for the band edges over many further k-points): 12 s on 16 vCPUs (Intel Xeon)."]}}